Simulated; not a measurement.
{"formula": "Ti2VAl2", "space_group": "Amm2", "property": "relaxed structure and formation energy", "method": {"name": "r²SCAN", "program": "dft", "known_error": "On magnetic metals in our tests, it missed measured formation enthalpies by 0.08 eV per atom and volumes by 2% on average. Its competing phases and elements may have used any of our builds. Put on one zero, their energies agreed within 0.13 meV per atom in nine of ten, but about one magnetic run in fifty ended in another state."}, "notes": ["A learned potential took the relaxation's first steps, and DFT finished it. No distortion of lower symmetry was looked for, except any that an order of spins or orbitals brings, so the crystal may be unstable against one.", "The hull is built from a list of measured and predicted phases of these elements, in the same method. Most of those were relaxed by a learned potential and then loosely by DFT, which in a few left the potential's cell as it was.", "In our tests the cohesive energies of 22 transition metals missed by 0.4 eV per atom on average, and a compound carries its elements' errors in proportion.", "The states at the Fermi level are averaged over about 0.1 eV.", "A label such as Ti1 counts that element's sites, in the structure's order.", "The formation energy is relative to ω-Ti (lower in r²SCAN than its usual form), bcc V and fcc Al.", "Our list of phases has no other structure of this formula, so none was compared.", "r²SCAN can give a metal moments that are too large, or that the real one lacks, and can choose the wrong order."], "structure": {"cell": {"a": 2.68, "b": 4.346, "c": 13.415}, "sites": [["Ti", "2a", 0, 0, 0], ["Ti", "2a", 0, 0, 0.2004], ["V", "2a", 0, 0, 0.3956], ["Al", "2b", 0.5, 0, 0.5903], ["Al", "2b", 0.5, 0, 0.8095]], "relaxed_in": "r²SCAN", "before_relaxation": {"source": "a calculated one from the Alexandria database", "space_group": "Amm2", "cell": {"a": 2.694, "b": 4.354, "c": 13.257}, "sites": [["Ti", "2a", 0, 0, 0], ["Ti", "2a", 0, 0, 0.2012], ["V", "2a", 0, 0, 0.3933], ["Al", "2b", 0.5, 0, 0.5891], ["Al", "2b", 0.5, 0, 0.8103]]}}, "values": {"formation_energy_eV_per_atom": -0.296, "energy_above_hull_meV_per_atom": 84, "cohesive_energy_eV_per_atom": 4.54, "band_gap_eV": 0.0, "states_at_fermi_level_per_eV_per_atom": 0.54, "unenhanced_sommerfeld_coefficient_mJ_per_K2_per_mol_of_atoms": 1.27, "density_g_per_cm3": 4.27, "volume_Å3_per_atom": 15.62, "magnetic_order": "antiferromagnetic", "kind_of_order_is_decided_in_this_method": true, "net_moment_μB_per_formula_unit": 0.0, "dimensions_of_bonding": 3, "is_polar": true, "nearest_neighbours_Å": {"Ti–V": 2.59, "Al–Al": 2.68}, "neighbours": {"Ti1": "2 V at 2.59 Å, 3 Ti (2 at 2.68 and 1 at 2.69 Å) and 6 Al (4 at 2.83 and 2 at 2.89 Å)", "Ti2": "1 V at 2.62 Å, 3 Ti (2 at 2.68 and 1 at 2.69 Å) and 8 Al (4 at 2.94 and 4 at 2.95 Å) [cuboctahedron]", "V": "3 Ti (2 at 2.59 and 1 at 2.62 Å), 2 V at 2.68 Å and 6 Al (4 at 2.80 and 2 at 2.94 Å)", "Al1": "3 Al (2 at 2.68 and 1 at 2.94 Å), 8 Ti (4 at 2.83 and 4 at 2.95 Å) and 2 V at 2.94 Å", "Al2": "3 Al (2 at 2.68 and 1 at 2.94 Å), 4 V at 2.80 Å and 6 Ti (2 at 2.89 and 4 at 2.94 Å)"}, "lowest_mixture_of_other_formulas": [{"formula": "TiAl", "space_group": "P4/mmm", "share_of_atoms": 0.6, "formation_energy_eV_per_atom": -0.444, "structure_is_from": "the Materials Project"}, {"formula": "V3Al", "space_group": "Fm-3m", "share_of_atoms": 0.267, "formation_energy_eV_per_atom": -0.278, "structure_is_from": "our own calculations"}, {"formula": "Ti3Al", "space_group": "P6_3/mmc", "share_of_atoms": 0.133, "formation_energy_eV_per_atom": -0.296, "structure_is_from": "the Materials Project"}], "energy_above_that_mixture_meV_per_atom": 84}, "run_times": {"relaxation_and_ground_state": ["The learned potential PET-OMat, first guess at the structure, which DFT may not use (5 atoms): 13 s on 4 vCPUs (AMD EPYC).", "r²SCAN single point, 24 runs: from 6 s (5 atoms, 540 k-points, light settings) to 34 s (5 atoms, 1,188 k-points, spin-polarised) on 4 vCPUs, summing to 8.3 min.", "r²SCAN single point, 8 runs (spin-polarised): from 10 s to 19 s (both of those: 10 atoms, 384 k-points, light settings) on 16 vCPUs, summing to 1.9 min.", "r²SCAN relaxation, 5 runs (spin-polarised): from 13 s (5 atoms, 480 k-points, 5 steps) to 15 s (10 atoms, 240 k-points, 6 steps) on 16 vCPUs (AMD EPYC), summing to 67 s.", "r²SCAN single point with band energies (10 atoms, 576 k-points, bands at 244 k-points, spin-polarised): 27 s on 16 vCPUs (AMD EPYC).", "Together these used 90 vCPU-minutes."]}}